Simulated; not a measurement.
{"formula": "K2YUTe4", "space_group": "P2/m", "property": "a calculation that gave no result", "of": {"calculation": "an absorption spectrum", "settings": {"gap": "HSE06", "wavelength": 589, "thickness": 500}}, "method": {"name": "an absorption spectrum, for the crystal as relaxed in r²SCAN+rVV10", "program": "dft"}, "notes": ["The remaining notes are on the crystal's structure and ground state.", "A partly filled 5f shell has several states in r²SCAN, and a calculation can end in one that is up to 0.1 eV per atom above the lowest, with another gap and another ranking of the magnetic orders.", "The ground state's moments on uranium are the spins alone, without the orbital moments that spin–orbit coupling brings. The real moments on uranium, and their order, may be quite different, or they may vanish.", "r²SCAN+rVV10 can choose the wrong magnetic order, or give one to a crystal that really has none."], "caution": "The crystal's structure or ground state is in some doubt; see the notes after the results.", "structure": {"cell": {"a": 7.858, "b": 4.53, "c": 8.511, "beta": 107.86}, "sites": [["K", "1a", 0, 0, 0], ["K", "1e", 0.5, 0.5, 0], ["Y", "1f", 0, 0.5, 0.5], ["U", "1g", 0.5, 0, 0.5], ["Te", "2m", 0.2315, 0, 0.7133], ["Te", "2n", 0.2543, 0.5, 0.2833]], "relaxed_in": "r²SCAN+rVV10", "starting_structure": "a calculated one from the Alexandria database"}, "ground_state": {"method": "r²SCAN+rVV10", "program": "dft", "energy_above_hull_meV_per_atom": 3, "magnetic_order": "antiferromagnetic"}, "notes_on_the_results": {"notes": ["The electrons settled in another state when the spectrum was calculated.", "The remaining notes are on the crystal's structure and ground state.", "In r²SCAN+rVV10, a gap as narrow as this crystal's is often half the real one, or less."]}, "run_times": {"this_calculation": ["r²SCAN+rVV10 single point with independent-particle optics (16 atoms, 72 k-points, 1 k-point for the optics, 56 empty bands, spin-polarised): 13 min on 16 vCPUs (Intel Xeon)."]}}